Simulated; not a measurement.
{"formula": "Mg2SnSiAs4", "space_group": "I-4", "property": "surface energy and band edges", "of": {"face": "(0 0 1)", "terminations": ["MgSn, with 2 As at 1.51 Å beneath it as cut", "2 As, with MgSi at 1.32 Å beneath it as cut"]}, "method": {"name": "r²SCAN+rVV10 on a slab", "program": "dft"}, "notes": ["The cut breaks 5.6 Mg–As (2.59 Å) and 5.6 Sn–As (2.61 Å) bonds per nm², for the two new faces together.", "The slab's two sides differ, so its energy and stress are their means, and any pair of numbers is in the order of the terminations.", "The slab is bare and stoichiometric. A learned potential (PET-OMat) chose its cut.", "The values leave out spin–orbit coupling.", "The remaining notes are on the crystal's structure and ground state.", "The gap in r²SCAN+rVV10 is typically 20 to 30% too narrow, by our tests."], "caution": "Some of these results are doubtful; see the notes after them.", "structure": {"cell": {"a": 5.979, "c": 11.294}, "sites": [["Mg", "2a", 0, 0, 0], ["Mg", "2c", 0, 0.5, 0.25], ["Sn", "2b", 0, 0, 0.5], ["Si", "2d", 0, 0.5, 0.75], ["As", "8g", 0.2297, 0.268, 0.8665]], "relaxed_in": "r²SCAN+rVV10", "starting_structure": "a calculated one from the Open Quantum Materials Database", "slab": {"atoms": 32, "thickness_A": 22.6, "surface_cell": {"a": 5.98, "b": 5.98, "gamma": 90.0}}}, "values": {"mean_surface_energy_J_per_m2": null, "ionisation_energy_eV": null, "electron_affinity_eV": null}, "ground_state": {"method": "r²SCAN+rVV10", "program": "dft", "energy_above_hull_meV_per_atom": 3, "magnetic_order": "none"}, "notes_on_the_results": {"notes": ["As cut, the slab has an electric field inside, from a polar cut or from charge that passes between its sides, and it wasn't relaxed. Another termination of this face needn't have one. Such a field tilts a slab's levels, and makes its energy depend on its thickness. So its figures are unreliable, and none is given as a value."], "on_the_method": {"known_error": "None applies, since it gives no value."}}, "run_times": {"this_property": ["The learned potential PET-OMat, first guess at the structure, which DFT may not use (8 atoms): 11 s on 4 vCPUs (AMD EPYC).", "The learned potential PET-OMat, screening and relaxations of candidate slabs, 4 runs (at most 128 atoms): from 50 s (1 face) to 6.7 min (14 faces) on 16 vCPUs, summing to 10 min.", "r²SCAN+rVV10 single point, 31 runs: from 9 s (16 atoms, 40 k-points) to 5.0 min (64 atoms, 50 k-points, cell with vacuum) on 16 vCPUs (AMD EPYC), summing to 39 min.", "r²SCAN+rVV10 single point, 6 runs: from 9 s (8 atoms, 54 k-points) to 34 s (16 atoms, 40 k-points) on 4 vCPUs (AMD EPYC), summing to 2.0 min.", "r²SCAN+rVV10 relaxation in a fixed cell, 12 runs (cell with vacuum): from 26 s (24 atoms, 9 k-points, 7 steps) to 3.9 min (64 atoms, 21 k-points, 9 steps) on 16 vCPUs (AMD EPYC), summing to 22 min.", "r²SCAN+rVV10 single point with band energies, 3 runs (cell with vacuum): from 50 s (40 atoms, 9 k-points, bands at 20 k-points) to 3.4 min (64 atoms, 15 k-points, bands at 22 k-points) on 16 vCPUs (AMD EPYC), summing to 7.4 min.", "r²SCAN+rVV10 single point with band energies, 2 runs (8 atoms, bands at 1 k-point): 10 s (32 k-points) and 12 s (4×4×4 k-mesh) on 4 vCPUs (AMD EPYC).", "HSE06 single point with band energies (8 atoms, 4×4×4 k-mesh, bands at 3 k-points): 29 s on 16 vCPUs (AMD EPYC).", "HSE06 single point, 4 runs (cell with vacuum): from 5.9 min (24 atoms, 4 k-points) to 51 min (48 atoms, 6 k-points) on 16 vCPUs (AMD EPYC), summing to 99 min.", "HSE06 single point (48 atoms, 8 k-points, cell with vacuum): 56 min on 32 vCPUs (AMD EPYC).", "Together these used 77 vCPU-hours.", "These runs were for 6 cuts of its faces together."]}}